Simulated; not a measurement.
{"formula": "AlWO4", "space_group": "C2/m", "property": "lattice thermal conductivity", "of": {"temperature_K": 600}, "method": {"name": "the phonons' Boltzmann equation with three-phonon, four-phonon and isotope scattering, and wave-like tunnelling between branches, on forces from r²SCAN+U", "program": "The DFT code, phono3py 4.13 and FourPhonon 1.3, with our own scripts for the force constants", "known_error": "In our test of r²SCAN near 300 K on 44 crystals that are bonded in three dimensions, it lay typically 13% above single crystals' measured values and 50% above polycrystals', and one in ten was off by a factor of 2."}, "notes": ["The crystal is taken as perfectly ordered, and any mixing of its elements on one kind of site, as in a solid solution, would usually lower the conductivity, and greatly if their masses differ widely.", "The conductivity is a mean over directions, for the perfect lattice as it is at 0 K, whether or not that survives to this temperature.", "The force constants were fitted to the forces in 118 randomly displaced supercells, with Born charges found by perturbation theory with r²SCAN+U.", "The strongest bonds set the cubic forces' share, which says little of a loosely held atom.", "The carriers' medians are weighted by the heat that each mode carries, and that of the free path needn't be the product of the other two. These medians follow whichever modes still carry the heat, so more scattering can raise them.", "The carriers' speed along a direction is only its part that way, and the figures that name no direction are of the mean.", "Branches are counted from the lowest at each wavevector.", "The phonons' mesh has 630 wavevectors, and a listed mode's share of the heat is that of all its equivalent wavevectors together. The modes nearest Γ also stand for the longer waves that the mesh misses, so their shares, and those of the lowest frequencies, depend on the mesh.", "Tunnelling between branches is in the conductivity, and is left out of the shares of the heat and of the medians. Tunnelling isn't calculated again for any figure in grains, with one isotope or without four-phonon scattering.", "The grains' walls are taken to scatter every phonon.", "Wavevectors q are in the reciprocal axes of the conventional cell.", "The values leave out spin–orbit coupling.", "The remaining notes are on the crystal's structure and ground state.", "In our tests on oxides, the gap in r²SCAN with a U missed measured ones by 0.5 eV on average, and was about as often too wide as too narrow."], "caution": "The crystal's structure or ground state is in some doubt; see the notes after the results.", "structure": {"cell": {"a": 9.114, "b": 5.726, "c": 4.562, "beta": 92.34}, "sites": [["Al", "4i", 0.2393, 0, 0.5108], ["W", "4g", 0, 0.2721, 0], ["O", "4i", 0.0973, 0, 0.8007], ["O", "4i", 0.385, 0, 0.2221], ["O", "8j", 0.1506, 0.2544, 0.3027]], "relaxed_in": "r²SCAN+U (U = 3 eV on W)", "starting_structure": "a measured one from the Crystallography Open Database"}, "values": {"conductivity_W_per_m_K": 14, "conductivity_by_axis_W_per_m_K": {"a": 11, "b": 19, "c": 11}, "principal_conductivities_W_per_m_K": [8.0, 14, 19], "isotopically_pure_conductivity_W_per_m_K": 14, "conductivity_in_100_nm_grains_W_per_m_K": 9.7, "lattice_thermal_diffusivity_mm2_per_s": 3.7, "isochoric_heat_capacity_MJ_per_m3_K": 3.75, "heat_carriers": {"median_free_path_nm": 24, "median_speed_km_per_s": 4.0, "median_lifetime_ps": 5.9, "percent_of_heat_capacity_that_carries_half_the_heat": 1.5}, "heat_carriers_along_the_best_direction": {"median_speed_km_per_s": 3.4, "median_lifetime_ps": 4.9, "percent_of_heat_capacity_that_carries_half_the_heat": 1.5}, "heat_carriers_along_the_worst_direction": {"median_speed_km_per_s": 2.7, "median_lifetime_ps": 6.7, "percent_of_heat_capacity_that_carries_half_the_heat": 0.52}, "frequency_below_which_heat_is_carried_cm-1": {"50%": 101, "90%": 337}, "percent_of_heat_by_frequency_cm-1": {"0 to 50": 14, "50 to 100": 35, "100 to 150": 23, "150 to 200": 5, "200 to 250": 5, "250 to 300": 5, "300 to 350": 4, "350 to 400": 3, "400 to 450": 2, "over 450": 4}, "percent_of_heat_by_branch": {"1": 26, "2": 26, "3": 21, "4": 1, "5": 3, "6": 3, "7 to 36": 20}, "modes_that_carry_the_most_heat": [{"branch": 3, "at": "q = (1/5, 0, 0)", "equivalent_wavevectors": 2, "frequency_cm-1": 53, "speed_km_per_s": 7.9, "lifetime_ps": 33, "percent_of_heat": 2.9}, {"branch": 3, "at": "q = (0, 0, 1/9)", "equivalent_wavevectors": 2, "frequency_cm-1": 59, "speed_km_per_s": 7.9, "lifetime_ps": 28, "percent_of_heat": 2.9}, {"branch": 2, "at": "q = (0, 1/7, 0)", "equivalent_wavevectors": 2, "frequency_cm-1": 38, "speed_km_per_s": 4.6, "lifetime_ps": 68, "percent_of_heat": 2.4}, {"branch": 3, "at": "q = (0, 1/7, 0)", "equivalent_wavevectors": 2, "frequency_cm-1": 68, "speed_km_per_s": 7.9, "lifetime_ps": 21, "percent_of_heat": 2.2}, {"branch": 1, "at": "q = (1/5, 0, −1/9)", "equivalent_wavevectors": 2, "frequency_cm-1": 34, "speed_km_per_s": 3.2, "lifetime_ps": 100, "percent_of_heat": 1.5}, {"branch": 1, "at": "q = (1/5, 1/7, 1/9)", "equivalent_wavevectors": 4, "frequency_cm-1": 52, "speed_km_per_s": 3.9, "lifetime_ps": 41, "percent_of_heat": 1.5}, {"branch": 3, "at": "q = (1/5, 1/7, 0)", "equivalent_wavevectors": 4, "frequency_cm-1": 84, "speed_km_per_s": 7.0, "lifetime_ps": 11, "percent_of_heat": 1.5}, {"branch": 1, "at": "q = (1/5, 0, 1/9)", "equivalent_wavevectors": 2, "frequency_cm-1": 36, "speed_km_per_s": 3.2, "lifetime_ps": 100, "percent_of_heat": 1.4}], "heat_capacity_weighted_anharmonic_linewidth_percent_of_frequency": 2.2, "cubic_forces_at_classical_thermal_displacements_percent_of_harmonic": 17, "four_phonon_percent_of_heat_carrying_phonons_scattering": 5, "tunnelling_percent_of_conductivity": 6}, "ground_state": {"method": "r²SCAN+U", "program": "dft", "energy_above_hull_meV_per_atom": 0, "magnetic_order": "none"}, "notes_on_the_results": {"notes": ["The direction of the lowest principal value lies 41° from a.", "The conductivity would be 5% higher without four-phonon scattering, and unchanged in the relaxation-time approximation.", "Our own correction for the longest sound waves, which phono3py's mesh samples poorly, gives 11% of the conductivity.", "A separate calculation of its harmonic spectrum, by frozen waves, found no imaginary mode at its own wavevectors.", "The remaining notes are on the crystal's structure and ground state.", "Two compounds that might be among its lowest competing phases, W₈O₂₁ (from the Materials Project, space group Pbam, with 116 atoms in its primitive cell) and W₂₅O₇₃ (from the Materials Project, space group P2/c, with 196 atoms in its primitive cell), went uncalculated, so the energy above the hull may be too low."]}, "run_times": {"this_property": ["Drawing of randomly displaced supercells: 2 s on 4 vCPUs (Intel Xeon).", "r²SCAN+U single point, 74 runs: from 10 s (36 atoms, 12 k-points) to 48 s (48 atoms, 12 k-points) on 4 vCPUs, summing to 25 min.", "r²SCAN+U single point, 48 runs: from 8 s (36 atoms, 24 k-points) to 36 s (60 atoms, 9 k-points) on 16 vCPUs, summing to 10 min.", "r²SCAN+U DFPT permittivity and Born charges with their ground state (12 atoms, 120 k-points, 480-point k-mesh for the field's response in a reduced basis): 2.4 min on 16 vCPUs (AMD EPYC).", "phono3py and FourPhonon, phonon Boltzmann transport with three-phonon scattering and randomly sampled four-phonon processes, after a fit of force constants to given forces (12 atoms, 630 three-phonon q-points): 4.3 min on 16 vCPUs (Intel Xeon).", "Together these used 6.2 vCPU-hours."]}}